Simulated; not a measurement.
{"formula": "Nb3Mn4B7", "space_group": "Cmcm", "property": "relaxed structure and formation energy", "method": {"name": "r²SCAN", "program": "dft", "known_error": "On magnetic metals in our tests, it missed measured formation enthalpies by 0.08 eV per atom and volumes by 2% on average. Its competing phases and elements may have used any of our builds. Put on one zero, their energies agreed within 0.13 meV per atom in nine of ten, but about one magnetic run in fifty ended in another state."}, "notes": ["A learned potential took the relaxation's first steps, and DFT finished it. No distortion of lower symmetry was looked for, except any that an order of spins or orbitals brings, so the crystal may be unstable against one.", "The hull is built from a list of measured and predicted phases of these elements, in the same method. Most of those were relaxed by a learned potential and then loosely by DFT, which in a few left the potential's cell as it was.", "In our tests the cohesive energies of 22 transition metals missed by 0.4 eV per atom on average, and a compound carries its elements' errors in proportion.", "The states at the Fermi level are averaged over about 0.1 eV.", "A label such as Nb1 counts that element's sites, in the structure's order.", "The formation energy is relative to bcc Nb, antiferromagnetic δ-Mn (lower in r²SCAN than its usual form) and α-rhombohedral B.", "Our list of phases has no other structure of this formula, so none was compared.", "r²SCAN can give a metal moments that are too large, or that the real one lacks, and can choose the wrong order."], "caution": "Some of these results are doubtful; see the notes after them.", "values": {"formation_energy_eV_per_atom": -0.56, "energy_above_hull_meV_per_atom": 72, "cohesive_energy_eV_per_atom": 5.96, "band_gap_eV": 0.0, "states_at_fermi_level_per_eV_per_atom": 0.37, "unenhanced_sommerfeld_coefficient_mJ_per_K2_per_mol_of_atoms": 0.88, "density_g_per_cm3": 7.08, "volume_Å3_per_atom": 9.61, "magnetic_order": "ferromagnetic", "kind_of_order_is_decided_in_this_method": false, "net_moment_μB_per_formula_unit": 6.84, "dimensions_of_bonding": 3, "is_polar": false, "nearest_neighbours_Å": {"B–B": 1.74, "Mn–B": 2.11, "Nb–B": 2.41}, "neighbours": {"Nb1": "8 B (4 at 2.45 and 4 at 2.53 Å), 8 Mn at 2.74 to 3.03 Å and 2 Nb at 3.18 Å", "Nb2": "9 B at 2.41 to 2.61 Å, 6 Mn at 2.76 to 2.88 Å and 3 Nb (2 at 3.18 and 1 at 3.19 Å)", "Mn1": "10 B (4 at 2.19, 4 at 2.22 and 2 at 2.24 Å) and 5 Nb (2 at 2.85, 2 at 2.88 and 1 at 2.89 Å)", "Mn2": "5 B at 2.11 Å, 2 Mn at 2.42 Å and 5 Nb (4 at 2.76 and 1 at 2.81 Å)", "Mn3": "4 B (2 at 2.12, 1 at 2.14 and 1 at 2.17 Å), 3 Mn (1 at 2.42 and 2 at 2.48 Å) and 5 Nb (2 at 2.74, 2 at 2.79 and 1 at 3.03 Å) [MnB₄ tetrahedron, angles 97 to 119°]", "B1 and B3": "2 B at 1.80 to 1.83 Å (105 to 107° apart), 3 Mn at 2.11 to 2.24 Å and 4 Nb at 2.45 to 2.48 Å", "B2": "1 B at 1.79 Å, 5 Mn (2 at 2.11, 2 at 2.12 and 1 at 2.14 Å) and 3 Nb (2 at 2.53 and 1 at 2.61 Å)", "B4": "3 B (1 at 1.74, 1 at 1.80 and 1 at 1.81 Å), 2 Mn at 2.19 Å and 4 Nb (2 at 2.41 and 2 at 2.42 Å)"}, "lowest_mixture_of_other_formulas": [{"formula": "MnB", "space_group": "Pnma", "share_of_atoms": 0.571, "formation_energy_eV_per_atom": -0.468, "structure_is_from": "the Materials Project"}, {"formula": "NbB", "space_group": "Cmcm", "share_of_atoms": 0.429, "formation_energy_eV_per_atom": -0.851, "structure_is_from": "the Materials Project"}], "energy_above_that_mixture_meV_per_atom": 72}, "structure": {"cell": {"a": 3.178, "b": 18.774, "c": 9.022}, "sites": [["Nb", "4c", 0, 0.1943, 0.25], ["Nb", "8f", 0, 0.0807, 0.5551], ["Mn", "4c", 0, 0.0405, 0.25], ["Mn", "4c", 0, 0.3442, 0.25], ["Mn", "8f", 0, 0.3006, 0.5024], ["B", "4c", 0, 0.4565, 0.25], ["B", "8f", 0, 0.2119, 0.651], ["B", "8f", 0, 0.3925, 0.6486], ["B", "8f", 0, 0.4851, 0.5914]], "relaxed_in": "r²SCAN", "before_relaxation": {"source": "a guess, made by putting other elements into another crystal's structure, and relaxing or resizing it with learned potentials", "space_group": "Cmcm", "cell": {"a": 3.195, "b": 18.694, "c": 9.051}, "sites": [["Nb", "4c", 0, 0.1951, 0.25], ["Nb", "8f", 0, 0.0815, 0.5531], ["Mn", "4c", 0, 0.0398, 0.25], ["Mn", "4c", 0, 0.3449, 0.25], ["Mn", "8f", 0, 0.3005, 0.5015], ["B", "4c", 0, 0.4559, 0.25], ["B", "8f", 0, 0.2106, 0.6507], ["B", "8f", 0, 0.3924, 0.6493], ["B", "8f", 0, 0.4853, 0.5925]]}}, "notes_on_the_results": {"notes": ["The relaxed crystal is itself among the listed phases, one built by analogy with a form of Nb₃Co₄B₇.", "The magnetic order is undecided, since the lowest states are too close to rank with confidence."]}, "run_times": {"relaxation_and_ground_state": ["The learned potential PET-OMat, first guess at the structure, which DFT may not use (28 atoms): 13 s on 4 vCPUs (AMD EPYC).", "r²SCAN single point (28 atoms, 40 k-points, spin-polarised): 39 s on 4 vCPUs (Intel Xeon).", "r²SCAN single point, 74 runs: from 7 s (28 atoms, 144 k-points, light settings) to 3.0 min (56 atoms, 80 k-points, spin-polarised, light settings) on 16 vCPUs, summing to 52 min.", "r²SCAN relaxation, 6 runs (spin-polarised): from 18 s (28 atoms, 144 k-points, 5 steps) to 1.7 min (56 atoms, 72 k-points, 6 steps) on 16 vCPUs, summing to 5.5 min.", "r²SCAN single point, with its SCF unconverged, 2 runs (56 atoms, 80 k-points, spin-polarised, light settings): 14 to 15 min each on 16 vCPUs (Intel Xeon).", "r²SCAN single point, 2 runs (56 atoms, 80 k-points, spin-polarised, light settings): 16 to 20 min each on 32 vCPUs (Intel Xeon).", "r²SCAN single point with band energies (28 atoms, 320 k-points, bands at 181 k-points, spin-polarised): 1.8 min on 16 vCPUs (Intel Xeon).", "Together these used 43 vCPU-hours."]}}